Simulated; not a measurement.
{"formula": "SrZn2(AsO4)2", "space_group": "P2_1/c", "property": "point defect", "of": {"defect": "Li on Sr's site"}, "method": {"name": "r²SCAN supercell at one k-point, searched from several starting structures in PBEsol, corrected for its size, and set against HSE06's band edges", "program": "VASP 6.6.1, with our DFT code for the band edges and the permittivity, and pydefect 0.10.1 for the correction", "known_error": "Twenty-four acceptors' levels were 0.26 eV from measured ones on average, and mostly too deep, and localised holes were up to 0.8 eV too deep; formation energies were 0.5 eV off for Schottky and Frenkel pairs, nearly all in halides, and a like calculation of neutral oxygen vacancies was 0.8 eV off."}, "notes": ["Charges from +3 to −1 were calculated, in a supercell of 104 atoms whose images lie 12.4 Å apart. There, at one mean-value k-point, away from Γ, VASP relaxed 15 defect structures with PBEsol, and then, with r²SCAN, the best at each charge that the defect held. A relaxation stops, often at its first step in the second functional, once it is predicted to gain under 4 meV more in the first or 8 meV in the second, and that gain is counted. One that runs out of steps may have up to 50 meV left. The size correction (after Kumagai and Oba) uses a static permittivity of 7.1 to 7.6 by axis.", "This Li has no valence electron left to give once the defect's charge is −1, so at +1 the further holes are on the host's atoms. Only the nearest neighbours are listed, so longer bonds may be left out. HSE06 often makes so wide a gap too narrow, by a few tenths of an eV or, in the widest, by over 2 eV, so levels may lie further from one edge or both than is given, and one just inside the true gap may be missed. The edges' error also passes into the formation energies of charged states, and of those with a shallow or localised carrier.", "The remaining notes are on the crystal's structure and ground state.", "The gap in r²SCAN is typically 20 to 30% too narrow, by our tests."], "caution": "Some of these results are doubtful; see the notes after them.", "structure": {"cell": {"a": 8.597, "b": 9.753, "c": 9.278, "beta": 92.06}, "sites": [["Sr", "4e", 0.2487, 0.0834, 0.1149], ["Zn", "4e", 0.0769, 0.6851, 0.0485], ["Zn", "4e", 0.4276, 0.0735, 0.7217], ["As", "4e", 0.0595, 0.0827, 0.7512], ["As", "4e", 0.4503, 0.7033, 0.062], ["O", "4e", 0.0195, 0.0647, 0.312], ["O", "4e", 0.0607, 0.6255, 0.6151], ["O", "4e", 0.0693, 0.2002, 0.6189], ["O", "4e", 0.2382, 0.0664, 0.8324], ["O", "4e", 0.2832, 0.6322, 0.0002], ["O", "4e", 0.4164, 0.2056, 0.5677], ["O", "4e", 0.4283, 0.6331, 0.6186], ["O", "4e", 0.4746, 0.1037, 0.3025]], "relaxed_in": "r²SCAN", "starting_structure": "a measured one from the Crystallography Open Database"}, "values": {"host_band_gap_eV": 5.08, "stable_charges": [1, 0, -1], "transition_levels": [{"charges": "+1/0", "above_valence_band_eV": null, "below_conduction_band_eV": null}, {"charges": "0/-1", "above_valence_band_eV": 1.55, "below_conduction_band_eV": 3.52, "kind": "hole localised at the defect"}], "formation_energy_with_fermi_level_at_valence_band_top_eV": {"+1": 2.12, "0": 2.49, "-1": 4.04}, "formation_energy_with_fermi_level_in_mid_gap_eV": 1.5, "growth_for_these_energies": {"favours_the_defect": "most", "chemical_potentials_from_elements_at_0_K_eV": {"Li": -3.66, "Sr": -7.02}, "in_equilibrium_with": ["O₂ gas at 1000 K and 1 bar", "solid Zn₃(AsO₄)₂ from the Materials Project", "solid SrAs₂O₆ from the Materials Project", "solid LiZnAsO₄ from the Materials Project"]}, "unpaired_electrons": {"+1": 0, "0": 1, "-1": 0}, "capture_of_a_carrier": {"charge_before": 0, "captures": "electron", "zero_phonon_line_eV": 3.52, "relaxation_energy_eV": 1.21, "mean_phonon_energy_meV": 59, "huang_rhys_factor": 20.7, "classical_barrier_to_nonradiative_capture_eV": 1.1, "emission_peak_if_radiative_eV": 2.31, "emission_width_at_300_K_eV": 0.7}}, "ground_state": {"method": "r²SCAN", "program": "our DFT code", "energy_above_hull_meV_per_atom": 0, "magnetic_order": "none"}, "notes_on_the_results": {"notes": ["Aligned by the mean electrostatic potential, HSE06's valence-band top lies 0.89 eV below r²SCAN's, and its conduction-band bottom 0.43 eV above r²SCAN's, whose gap is 3.75 eV with the supercell's settings. Unless it is said below, a deep level stays put while those edges move, so its depth changes by that edge's shift.", "The level (+1/0) isn't settled, since if the localised hole comes out too deep, it comes out too near the valence band. The crossing (+1/−1) doesn't depend on that, and lies 0.96 eV above the valence-band top. At the level (0/−1) the hole is localised on a single O (one with 1 As and 1 Zn neighbours). Its energy is taken from the orbital that it empties, in the distorted cell with that orbital filled, since r²SCAN would spread it out, and moves with the valence-band top from r²SCAN to HSE06.", "At a charge of −1, it has 3 O at 1.96 to 2.07 Å, where Sr had 7 O at 2.56 to 2.74 Å (of which 4 O are now 3.23 to 3.41 Å away), and lies 1.0 Å off the site. At a charge of +1, it has 3 O at 1.97 to 2.07 Å, where Sr had 7 O at 2.56 to 2.74 Å (of which 4 O are now 3.06 to 3.58 Å away), and lies 1.2 Å off the site, and 2 O atoms have moved 0.8 to 1.0 Å off their sites, and two O have formed a bond of 1.50 Å. At a charge of 0 the defect has the localised hole. 68% of its orbital is on one O, with 17% on another O nearby. The first O's bond to As, of 1.69 Å, lengthens by 0.08 Å, and its bond to Zn, of 1.90 Å, lengthens by 0.10 Å. The O moves 0.40 Å relative to those neighbours.", "At a charge of 0 the defect can capture an electron from the conduction-band bottom, which frees 3.52 eV. The atoms then move, by 4.3 amu^½ Å in mass-weighted distance, and give 1.21 eV to phonons, so the emission peaks at 2.31 eV. Of that relaxation, 0.33 eV is the correction for the cell's size, mostly for the ions' polarisation beyond it. The motion and its forces are only those within the cell. By the forces that set off that motion, the phonons' mean energy is 59 meV, and so the Huang–Rhys factor is 21. That makes the band 0.63 eV wide at half its height in the cold, and 0.70 eV at 300 K. The two states' parabolas cross 1.1 eV up, which is the classical barrier to capture without light. Any error in HSE06's gap passes into these energies. Stiff modes rule the phonons' mean energy, so the Huang–Rhys factor is a lower bound. The electron is taken from its band's edge, though by this method it first traps itself in this crystal, by 0.45 eV, which would lower the zero-phonon line by as much. In our tests in GaN, this method's emission peaks were 0.15 to 0.9 eV too low.", "By this method a hole also traps itself in the perfect crystal, by 0.87 eV, so no more than the rest of its depth binds it to the defect.", "These numbers aren't settled, and are only for information. Counted from the valence-band top, the runs put the level (+1/0) at 0.36 eV.", "O₂ is taken as no richer than at 1000 K and 1 bar, and all else is at 0 K. With the Fermi level less than 1.04 eV below the conduction-band bottom its energy is below zero, so it would form until it had pushed the Fermi level back."]}, "run_times": {"this_property": ["Our DFT code, r²SCAN single point (52 atoms, 16 k-points): 14 s on 16 vCPUs (AMD EPYC).", "Our DFT code, HSE06 single point (52 atoms, 8 k-points): 3.6 min on 32 vCPUs (AMD EPYC).", "Our DFT code, r²SCAN single point with band energies (52 atoms, 36 k-points, bands at 4 k-points): 24 s on 16 vCPUs (AMD EPYC).", "Our DFT code, r²SCAN DFPT Γ-point phonons, permittivity and Born charges with their ground state (52 atoms, 16 k-points, further k-points of its own for the field's response): 5.8 min on 16 vCPUs (AMD EPYC).", "pydefect, finite-size charge corrections, 28 runs: 2 to 4 s each on 4 vCPUs, summing to 74 s.", "Its runs, timed or not, include those on the perfect crystal, and any on an element, but not those behind its hull of competing phases."]}}